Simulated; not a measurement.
{"material": "amorphous B₀.₉Nb₀.₁O₁.₆ on 4H-SiC", "family": "amorphous insulators on GaN and silicon carbide", "design": {"channel": "4H-SiC", "host": "B", "guest": "Nb", "share": 0.1, "nitrogen": 0}, "what": "one periodic stack of amorphous B₀.₉Nb₀.₁O₁.₆ and 4H-SiC(0001), with two interfaces", "formula": "Nb5B41C120H24O86Si120", "method": "Quenched from the melt with the learned potential PET-MAD, and partly relaxed in r²SCAN with the channel's inner planes held. The barriers use this stack's line-up, HSE06 edges for the channel, and dielectric-dependent PBE0 edges for the vibrating glass. The channel is two mirrored halves, whose backs are capped with hydrogen and face each other across a gap.", "check_against_measurements": {"summary": "Barriers for holes were compared with 18 photoemission values from three groups, mostly of simple oxides on GaN. A change of insulator within one group's values was 0.63 eV off, against 1.03 eV for predicting no change, but among the metal oxides alone it was hardly better than predicting no change. Barriers for electrons failed the same check (1.6 eV off, no better than no change), and oxynitrides, the interface's own dipole and the other properties are unchecked.", "properties": {"barrier for holes": {"bar": "missed, with an error in a change of 0.63 eV, where 0.5 was allowed and predicting no change gives 1.03", "least_change_taken_as_resolved": "0.65 eV"}}, "failed": {"barrier for electrons": "an error in a change of 1.63 eV, against a bar of 0.50 and 1.60 for predicting no change"}}, "known_limit": "Against 12 measured cases on GaN and SiC, ten of this method's conduction edges were within about 0.8 eV, as often high as low. MgO's was about 3 eV too low, and that of an oxide of Al and Ti 1.5 eV too high. So a change in the barrier for electrons between insulators was no better than predicting none.", "caveats": ["By our own rule, a cell is partly crystallised if its cations' strongest Bragg peak is over half a perfect crystal's. Glassy ones have 0.15 to 0.4 of it, and some lie between.", "The hybrid's gaps of these glasses can miss those of real films by about 2 eV either way. Silica's is 9.9 eV against a measured 8.9 (Afanas'ev and Stesmans, 2000), and MgO's barriers on GaN are 2.3 eV for holes and 0.1 for electrons, against a measured 1.2 and 2.8 (Supardan and colleagues, 2019)."], "quench_ps": 13.8, "partly_crystallised": false, "strongest_bragg_peak_of_the_cations": 0.157, "barriers_ev": {"electrons": 1.679, "holes": 3.147}, "r2scan_gap_at_one_k_point_ev": 3.037, "largest_force_left_ev_angstrom": 0.238, "structure_from_learned_potential": {"lattice_angstrom": [[9.228, 5.328, 0.0], [-9.228, 5.328, 0.0], [0.0, 0.0, 47.201]], "sites_fractional": [["Si", 0.9978, 0.5061, 0.581], ["Si", 0.1681, 0.8401, 0.58], ["Si", 0.9966, 0.0005, 0.5809], ["Si", 0.1721, 0.339, 0.5816], ["Si", 0.3365, 0.6729, 0.5794], ["Si", 0.3299, 0.1612, 0.5807], ["Si", 0.4943, 0.4984, 0.5809], ["Si", 0.6686, 0.8331, 0.5803], ["Si", 0.4973, 0.994, 0.5796], ["Si", 0.6631, 0.3323, 0.5799], ["Si", 0.8354, 0.6666, 0.58], ["Si", 0.829, 0.1655, 0.582], ["C", 0.1664, 0.6703, 0.5678], ["C", 0.3348, 0.0005, 0.5661], ["C", 0.1656, 0.1679, 0.5683], ["C", 0.3329, 0.504, 0.5667], ["C", 0.5035, 0.8336, 0.5659], ["C", 0.4957, 0.3316, 0.568], ["C", 0.6658, 0.664, 0.5682], ["C", 0.8327, 0.0025, 0.5672], ["C", 0.6642, 0.1651, 0.5679], ["C", 0.8305, 0.4986, 0.5664], ["C", 0.9995, 0.8356, 0.5671], ["C", 0.9997, 0.3354, 0.57], ["Si", 0.1664, 0.6673, 0.5274], ["Si", 0.3336, 0.0001, 0.5267], ["Si", 0.1664, 0.1669, 0.5277], ["Si", 0.3332, 0.5007, 0.5271], ["Si", 0.5009, 0.8333, 0.5267], ["Si", 0.499, 0.3329, 0.5275], ["Si", 0.6663, 0.6659, 0.5276], ["Si", 0.8332, 0.0007, 0.5273], ["Si", 0.6663, 0.1661, 0.5274], ["Si", 0.8328, 0.4997, 0.5269], ["Si", 0.9999, 0.8339, 0.5272], ["Si", 0.9999, 0.3335, 0.5282], ["C", 0.1667, 0.5, 0.514], ["C", 0.3333, 0.8333, 0.514], ["C", 0.1667, 1.0, 0.514], ["C", 0.3333, 0.3333, 0.514], ["C", 0.5, 0.6667, 0.514], ["C", 0.5, 0.1667, 0.514], ["C", 0.6667, 0.5, 0.514], ["C", 0.8333, 0.8333, 0.514], ["C", 0.6667, 1.0, 0.514], ["C", 0.8333, 0.3333, 0.514], ["C", 0.0, 0.6667, 0.514], ["C", 0.0, 0.1667, 0.514], ["Si", 0.1667, 0.5, 0.4739], ["Si", 0.3333, 0.8333, 0.4739], ["Si", 0.1667, 1.0, 0.4739], ["Si", 0.3333, 0.3333, 0.4739], ["Si", 0.5, 0.6667, 0.4739], ["Si", 0.5, 0.1667, 0.4739], ["Si", 0.6667, 0.5, 0.4739], ["Si", 0.8333, 0.8333, 0.4739], ["Si", 0.6667, 1.0, 0.4739], ["Si", 0.8333, 0.3333, 0.4739], ["Si", 0.0, 0.6667, 0.4739], ["Si", 0.0, 0.1667, 0.4739], ["C", 0.1667, 0.6667, 0.4605], ["C", 0.3333, 0.0, 0.4605], ["C", 0.1667, 0.1667, 0.4605], ["C", 0.3333, 0.5, 0.4605], ["C", 0.5, 0.8333, 0.4605], ["C", 0.5, 0.3333, 0.4605], ["C", 0.6667, 0.6667, 0.4605], ["C", 0.8333, 0.0, 0.4605], ["C", 0.6667, 0.1667, 0.4605], ["C", 0.8333, 0.5, 0.4605], ["C", 0.0, 0.8333, 0.4605], ["C", 0.0, 0.3333, 0.4605], ["Si", 0.1667, 0.6667, 0.4205], ["Si", 0.3333, 0.0, 0.4205], ["Si", 0.1667, 0.1667, 0.4205], ["Si", 0.3333, 0.5, 0.4205], ["Si", 0.5, 0.8333, 0.4205], ["Si", 0.5, 0.3333, 0.4205], ["Si", 0.6667, 0.6667, 0.4205], ["Si", 0.8333, 0.0, 0.4205], ["Si", 0.6667, 0.1667, 0.4205], ["Si", 0.8333, 0.5, 0.4205], ["Si", 0.0, 0.8333, 0.4205], ["Si", 0.0, 0.3333, 0.4205], ["C", 1.0, 0.5, 0.4073], ["C", 0.1667, 0.8333, 0.4073], ["C", 0.0, 0.0, 0.4073], ["C", 0.1667, 0.3333, 0.4073], ["C", 0.3333, 0.6667, 0.4073], ["C", 0.3333, 0.1667, 0.4073], ["C", 0.5, 0.5, 0.4073], ["C", 0.6667, 0.8333, 0.4073], ["C", 0.5, 1.0, 0.4073], ["C", 0.6667, 0.3333, 0.4073], ["C", 0.8333, 0.6667, 0.4073], ["C", 0.8333, 0.1667, 0.4073], ["Si", 1.0, 0.5, 0.3672], ["Si", 0.1667, 0.8333, 0.3672], ["Si", 0.0, 0.0, 0.3672], ["Si", 0.1667, 0.3333, 0.3672], ["Si", 0.3333, 0.6667, 0.3672], ["Si", 0.3333, 0.1667, 0.3672], ["Si", 0.5, 0.5, 0.3672], ["Si", 0.6667, 0.8333, 0.3672], ["Si", 0.5, 1.0, 0.3672], ["Si", 0.6667, 0.3333, 0.3672], ["Si", 0.8333, 0.6667, 0.3672], ["Si", 0.8333, 0.1667, 0.3672], ["C", 0.1667, 0.6667, 0.3539], ["C", 0.3333, 0.0, 0.3539], ["C", 0.1667, 0.1667, 0.3539], ["C", 0.3333, 0.5, 0.3539], ["C", 0.5, 0.8333, 0.3539], ["C", 0.5, 0.3333, 0.3539], ["C", 0.6667, 0.6667, 0.3539], ["C", 0.8333, 0.0, 0.3539], ["C", 0.6667, 0.1667, 0.3539], ["C", 0.8333, 0.5, 0.3539], ["C", 0.0, 0.8333, 0.3539], ["C", 0.0, 0.3333, 0.3539], ["H", 0.1667, 0.6667, 0.3312], ["H", 0.3333, 0.0, 0.3312], ["H", 0.1667, 0.1667, 0.3312], ["H", 0.3333, 0.5, 0.3312], ["H", 0.5, 0.8333, 0.3312], ["H", 0.5, 0.3333, 0.3312], ["H", 0.6667, 0.6667, 0.3312], ["H", 0.8333, 0.0, 0.3312], ["H", 0.6667, 0.1667, 0.3312], ["H", 0.8333, 0.5, 0.3312], ["H", 0.0, 0.8333, 0.3312], ["H", 0.0, 0.3333, 0.3312], ["Si", 0.0063, 0.5057, 0.9995], ["Si", 0.1651, 0.8362, 0.9996], ["Si", 0.0001, 0.0024, 0.999], ["Si", 0.1667, 0.3342, 0.0011], ["Si", 0.3321, 0.6677, 0.0002], ["Si", 0.337, 0.1733, 0.9987], ["Si", 0.5001, 0.5041, 0.002], ["Si", 0.6676, 0.8373, 0.0011], ["Si", 0.4996, 0.0016, 0.9998], ["Si", 0.6693, 0.3362, 0.0015], ["Si", 0.8288, 0.665, 0.0], ["Si", 0.8309, 0.1768, 0.9987], ["C", 0.1687, 0.6719, 0.0135], ["C", 0.333, 0.0036, 0.0122], ["C", 0.1678, 0.1672, 0.0128], ["C", 0.3319, 0.502, 0.014], ["C", 0.4987, 0.8346, 0.0131], ["C", 0.5021, 0.3364, 0.0136], ["C", 0.6675, 0.6707, 0.0144], ["C", 0.835, 0.0081, 0.0119], ["C", 0.6643, 0.1674, 0.0138], ["C", 0.837, 0.503, 0.0133], ["C", 0.997, 0.8339, 0.0124], ["C", 1.0, 0.3361, 0.0132], ["Si", 0.1669, 0.6676, 0.0533], ["Si", 0.3333, 0.0008, 0.0528], ["Si", 0.1669, 0.1664, 0.0531], ["Si", 0.3328, 0.5005, 0.0537], ["Si", 0.4995, 0.8334, 0.0533], ["Si", 0.5001, 0.3333, 0.0535], ["Si", 0.6672, 0.6675, 0.0538], ["Si", 0.8341, 0.0022, 0.0528], ["Si", 0.6663, 0.1664, 0.0536], ["Si", 0.8344, 0.5008, 0.0533], ["Si", 0.9993, 0.8333, 0.0529], ["Si", 0.9996, 0.3336, 0.0532], ["C", 0.1667, 0.5, 0.0666], ["C", 0.3333, 0.8333, 0.0666], ["C", 0.1667, 1.0, 0.0666], ["C", 0.3333, 0.3333, 0.0666], ["C", 0.5, 0.6667, 0.0666], ["C", 0.5, 0.1667, 0.0666], ["C", 0.6667, 0.5, 0.0666], ["C", 0.8333, 0.8333, 0.0666], ["C", 0.6667, 1.0, 0.0666], ["C", 0.8333, 0.3333, 0.0666], ["C", 0.0, 0.6667, 0.0666], ["C", 0.0, 0.1667, 0.0666], ["Si", 0.1667, 0.5, 0.1067], ["Si", 0.3333, 0.8333, 0.1067], ["Si", 0.1667, 1.0, 0.1067], ["Si", 0.3333, 0.3333, 0.1067], ["Si", 0.5, 0.6667, 0.1067], ["Si", 0.5, 0.1667, 0.1067], ["Si", 0.6667, 0.5, 0.1067], ["Si", 0.8333, 0.8333, 0.1067], ["Si", 0.6667, 1.0, 0.1067], ["Si", 0.8333, 0.3333, 0.1067], ["Si", 0.0, 0.6667, 0.1067], ["Si", 0.0, 0.1667, 0.1067], ["C", 0.1667, 0.6667, 0.12], ["C", 0.3333, 0.0, 0.12], ["C", 0.1667, 0.1667, 0.12], ["C", 0.3333, 0.5, 0.12], ["C", 0.5, 0.8333, 0.12], ["C", 0.5, 0.3333, 0.12], ["C", 0.6667, 0.6667, 0.12], ["C", 0.8333, 0.0, 0.12], ["C", 0.6667, 0.1667, 0.12], ["C", 0.8333, 0.5, 0.12], ["C", 0.0, 0.8333, 0.12], ["C", 0.0, 0.3333, 0.12], ["Si", 0.1667, 0.6667, 0.16], ["Si", 0.3333, 0.0, 0.16], ["Si", 0.1667, 0.1667, 0.16], ["Si", 0.3333, 0.5, 0.16], ["Si", 0.5, 0.8333, 0.16], ["Si", 0.5, 0.3333, 0.16], ["Si", 0.6667, 0.6667, 0.16], ["Si", 0.8333, 0.0, 0.16], ["Si", 0.6667, 0.1667, 0.16], ["Si", 0.8333, 0.5, 0.16], ["Si", 0.0, 0.8333, 0.16], ["Si", 0.0, 0.3333, 0.16], ["C", 1.0, 0.5, 0.1733], ["C", 0.1667, 0.8333, 0.1733], ["C", 0.0, 0.0, 0.1733], ["C", 0.1667, 0.3333, 0.1733], ["C", 0.3333, 0.6667, 0.1733], ["C", 0.3333, 0.1667, 0.1733], ["C", 0.5, 0.5, 0.1733], ["C", 0.6667, 0.8333, 0.1733], ["C", 0.5, 1.0, 0.1733], ["C", 0.6667, 0.3333, 0.1733], ["C", 0.8333, 0.6667, 0.1733], ["C", 0.8333, 0.1667, 0.1733], ["Si", 1.0, 0.5, 0.2134], ["Si", 0.1667, 0.8333, 0.2134], ["Si", 0.0, 0.0, 0.2134], ["Si", 0.1667, 0.3333, 0.2134], ["Si", 0.3333, 0.6667, 0.2134], ["Si", 0.3333, 0.1667, 0.2134], ["Si", 0.5, 0.5, 0.2134], ["Si", 0.6667, 0.8333, 0.2134], ["Si", 0.5, 1.0, 0.2134], ["Si", 0.6667, 0.3333, 0.2134], ["Si", 0.8333, 0.6667, 0.2134], ["Si", 0.8333, 0.1667, 0.2134], ["C", 0.1667, 0.6667, 0.2267], ["C", 0.3333, 0.0, 0.2267], ["C", 0.1667, 0.1667, 0.2267], ["C", 0.3333, 0.5, 0.2267], ["C", 0.5, 0.8333, 0.2267], ["C", 0.5, 0.3333, 0.2267], ["C", 0.6667, 0.6667, 0.2267], ["C", 0.8333, 0.0, 0.2267], ["C", 0.6667, 0.1667, 0.2267], ["C", 0.8333, 0.5, 0.2267], ["C", 0.0, 0.8333, 0.2267], ["C", 0.0, 0.3333, 0.2267], ["H", 0.1667, 0.6667, 0.2494], ["H", 0.3333, 0.0, 0.2494], ["H", 0.1667, 0.1667, 0.2494], ["H", 0.3333, 0.5, 0.2494], ["H", 0.5, 0.8333, 0.2494], ["H", 0.5, 0.3333, 0.2494], ["H", 0.6667, 0.6667, 0.2494], ["H", 0.8333, 0.0, 0.2494], ["H", 0.6667, 0.1667, 0.2494], ["H", 0.8333, 0.5, 0.2494], ["H", 0.0, 0.8333, 0.2494], ["H", 0.0, 0.3333, 0.2494], ["O", 0.7083, 0.2302, 0.6545], ["B", 0.3794, 0.6544, 0.8773], ["Nb", 0.9576, 0.3769, 0.7219], ["O", 0.5545, 0.7986, 0.7348], ["O", 0.4986, 0.3534, 0.9269], ["O", 0.0995, 0.4892, 0.7502], ["O", 0.7032, 0.009, 0.6569], ["B", 0.0335, 0.0815, 0.8461], ["O", 0.3321, 0.7108, 0.8564], ["O", 0.5583, 0.8857, 0.9282], ["O", 0.5947, 0.9831, 0.765], ["O", 0.1149, 0.7049, 0.9225], ["O", 0.819, 0.2099, 0.9643], ["O", 0.4661, 0.4863, 0.6153], ["O", 0.6154, 0.6989, 0.9264], ["O", 0.7999, 0.8034, 0.6718], ["B", 0.0414, 0.8143, 0.7766], ["B", 0.4433, 0.9765, 0.8894], ["O", 0.7287, 0.3773, 0.8765], ["B", 0.2611, 0.0004, 0.6289], ["O", 0.1262, 0.7373, 0.8478], ["B", 0.6705, 0.0917, 0.7839], ["B", 0.9403, 0.7352, 0.7307], ["O", 0.8148, 0.1529, 0.6171], ["O", 0.9416, 0.7097, 0.7595], ["O", 0.1125, 0.3857, 0.9225], ["O", 0.4798, 0.9635, 0.6142], ["B", 0.3366, 0.4442, 0.6294], ["O", 0.5906, 0.7741, 0.7846], ["B", 0.1946, 0.7999, 0.7177], ["O", 0.9804, 0.9904, 0.6155], ["O", 0.807, 0.485, 0.6501], ["O", 0.9902, 0.5554, 0.8131], ["O", 0.0022, 0.4907, 0.6936], ["B", 0.5784, 0.6136, 0.8538], ["B", 0.376, 0.5085, 0.6838], ["O", 0.9638, 0.2075, 0.7116], ["O", 0.3161, 0.132, 0.6153], ["B", 0.2588, 0.787, 0.86], ["O", 0.1463, 0.453, 0.8135], ["O", 0.5695, 0.3375, 0.7531], ["O", 0.3396, 0.486, 0.6562], ["B", 0.5066, 0.9728, 0.9377], ["O", 0.1449, 0.0803, 0.8323], ["O", 0.9512, 0.1285, 0.8333], ["O", 0.0511, 0.7973, 0.8059], ["B", 0.3994, 0.8291, 0.6278], ["O", 0.1827, 0.8691, 0.6145], ["O", 0.9817, 0.5282, 0.6151], ["B", 0.4315, 0.2846, 0.7632], ["O", 0.6853, 0.8361, 0.6146], ["O", 0.163, 0.8372, 0.9651], ["O", 0.2474, 0.2615, 0.9267], ["O", 0.7772, 0.3384, 0.7376], ["B", 0.7038, 0.0556, 0.8804], ["O", 0.6575, 0.3267, 0.6142], ["B", 0.2698, 0.5606, 0.8015], ["O", 0.503, 0.0064, 0.9653], ["O", 0.805, 0.6473, 0.9653], ["B", 0.8857, 0.5651, 0.6273], ["O", 0.5601, 0.9994, 0.874], ["B", 0.6698, 0.2952, 0.7575], ["B", 0.769, 0.2942, 0.9514], ["B", 0.1961, 0.63, 0.7574], ["O", 0.6876, 0.3415, 0.9666], ["O", 0.7868, 0.3385, 0.924], ["O", 0.0394, 0.8764, 0.9266], ["B", 0.4845, 0.6643, 0.7235], ["O", 0.6722, 0.8438, 0.967], ["O", 0.4604, 0.6455, 0.6947], ["B", 0.7066, 0.493, 0.8798], ["O", 0.6441, 0.5322, 0.8593], ["O", 0.1707, 0.3381, 0.967], ["O", 0.3495, 0.1901, 0.9643], ["O", 0.7525, 0.5698, 0.9047], ["B", 0.8381, 0.8276, 0.7002], ["O", 0.3079, 0.9007, 0.8784], ["B", 0.9869, 0.9605, 0.937], ["Nb", 0.648, 0.5474, 0.9383], ["B", 0.5364, 0.6844, 0.8072], ["O", 0.7914, 0.1986, 0.8864], ["O", 0.6672, 0.2173, 0.7806], ["O", 0.7511, 0.0721, 0.8043], ["B", 0.1723, 0.3205, 0.9383], ["O", 0.3509, 0.97, 0.8177], ["O", 0.3871, 0.2184, 0.7886], ["B", 0.8961, 0.0029, 0.8908], ["O", 0.0113, 0.037, 0.8739], ["B", 0.0125, 0.4399, 0.8162], ["O", 0.3654, 0.8242, 0.6554], ["O", 0.4755, 0.6073, 0.8722], ["B", 0.3637, 0.4085, 0.7292], ["O", 0.2297, 0.7458, 0.7407], ["O", 0.763, 0.9688, 0.8798], ["O", 0.8173, 0.7171, 0.7179], ["B", 0.5768, 0.8474, 0.7623], ["O", 0.8519, 0.6605, 0.6146], ["O", 0.2041, 0.3622, 0.6159], ["B", 0.0578, 0.6928, 0.8226], ["O", 0.3511, 0.6995, 0.6138], ["O", 0.8974, 0.9633, 0.7116], ["O", 0.9078, 0.9972, 0.9197], ["B", 0.7229, 0.3475, 0.6402], ["B", 0.6136, 0.809, 0.9407], ["O", 0.3193, 0.6382, 0.9041], ["O", 0.3329, 0.2939, 0.746], ["B", 0.7353, 0.1308, 0.6425], ["B", 0.8677, 0.1708, 0.8195], ["O", 0.5041, 0.5082, 0.9681], ["Nb", 0.8311, 0.9423, 0.6439], ["O", 0.1419, 0.9493, 0.7683], ["O", 0.3238, 0.6618, 0.965], ["O", 0.3964, 0.5705, 0.8091], ["B", 0.7675, 0.3061, 0.8957], ["O", 0.2696, 0.6589, 0.7824], ["O", 0.0596, 0.7829, 0.7139], ["O", 0.323, 0.3894, 0.7014], ["O", 0.4551, 0.0262, 0.9173], ["O", 0.3001, 0.8771, 0.6987], ["B", 0.3147, 0.8996, 0.6703], ["B", 0.9484, 0.0913, 0.6968], ["Nb", 0.1839, 0.5814, 0.9351], ["O", 0.6233, 0.6964, 0.8296], ["O", 0.0294, 0.5149, 0.9653], ["O", 0.2841, 0.9966, 0.6572], ["O", 0.9744, 0.0927, 0.6684], ["O", 0.8944, 0.3099, 0.8208], ["B", 0.1039, 0.8072, 0.9384], ["B", 0.3674, 0.268, 0.9398], ["O", 0.0034, 0.0049, 0.9647], ["Nb", 0.2472, 0.0383, 0.8043], ["O", 0.4337, 0.545, 0.7409]]}, "structure_after_r2scan": {"lattice_angstrom": [[9.228, 5.328, 0.0], [-9.228, 5.328, 0.0], [0.0, 0.0, 47.201]], "sites_fractional": [["Si", 0.9982, 0.5054, 0.5809], ["Si", 0.1683, 0.8398, 0.5801], ["Si", 0.997, 0.0003, 0.5806], ["Si", 0.1722, 0.3381, 0.5815], ["Si", 0.3367, 0.672, 0.5796], ["Si", 0.3305, 0.1612, 0.5804], ["Si", 0.4944, 0.4973, 0.5809], ["Si", 0.6692, 0.8328, 0.5806], ["Si", 0.4978, 0.9937, 0.5795], ["Si", 0.6628, 0.3321, 0.5797], ["Si", 0.8353, 0.6657, 0.5801], ["Si", 0.8297, 0.1658, 0.5818], ["C", 0.1669, 0.67, 0.5679], ["C", 0.3351, 1.0, 0.5661], ["C", 0.1658, 0.1674, 0.5681], ["C", 0.3331, 0.5036, 0.5668], ["C", 0.5039, 0.833, 0.5661], ["C", 0.4959, 0.3313, 0.5677], ["C", 0.6658, 0.6635, 0.5684], ["C", 0.8328, 0.0024, 0.5672], ["C", 0.6644, 0.165, 0.5679], ["C", 0.8308, 0.4981, 0.5663], ["C", 0.9995, 0.8348, 0.5672], ["C", 0.0003, 0.3352, 0.57], ["Si", 0.1666, 0.6673, 0.5275], ["Si", 0.3337, 1.0, 0.5268], ["Si", 0.1664, 0.1668, 0.5277], ["Si", 0.3333, 0.5008, 0.5272], ["Si", 0.5011, 0.8332, 0.5268], ["Si", 0.4989, 0.3328, 0.5275], ["Si", 0.6662, 0.6657, 0.5277], ["Si", 0.8331, 0.0006, 0.5274], ["Si", 0.6662, 0.1659, 0.5275], ["Si", 0.8327, 0.4996, 0.527], ["Si", 1.0, 0.8336, 0.5273], ["Si", 0.0001, 0.3335, 0.5282], ["C", 0.1667, 0.5, 0.514], ["C", 0.3333, 0.8333, 0.514], ["C", 0.1667, 1.0, 0.514], ["C", 0.3333, 0.3333, 0.514], ["C", 0.5, 0.6667, 0.514], ["C", 0.5, 0.1667, 0.514], ["C", 0.6667, 0.5, 0.514], ["C", 0.8333, 0.8333, 0.514], ["C", 0.6667, 1.0, 0.514], ["C", 0.8333, 0.3333, 0.514], ["C", 0.0, 0.6667, 0.514], ["C", 0.0, 0.1667, 0.514], ["Si", 0.1667, 0.5, 0.4739], ["Si", 0.3333, 0.8333, 0.4739], ["Si", 0.1667, 1.0, 0.4739], ["Si", 0.3333, 0.3333, 0.4739], ["Si", 0.5, 0.6667, 0.4739], ["Si", 0.5, 0.1667, 0.4739], ["Si", 0.6667, 0.5, 0.4739], ["Si", 0.8333, 0.8333, 0.4739], ["Si", 0.6667, 1.0, 0.4739], ["Si", 0.8333, 0.3333, 0.4739], ["Si", 0.0, 0.6667, 0.4739], ["Si", 0.0, 0.1667, 0.4739], ["C", 0.1667, 0.6667, 0.4605], ["C", 0.3333, 0.0, 0.4605], ["C", 0.1667, 0.1667, 0.4605], ["C", 0.3333, 0.5, 0.4605], ["C", 0.5, 0.8333, 0.4605], ["C", 0.5, 0.3333, 0.4605], ["C", 0.6667, 0.6667, 0.4605], ["C", 0.8333, 0.0, 0.4605], ["C", 0.6667, 0.1667, 0.4605], ["C", 0.8333, 0.5, 0.4605], ["C", 0.0, 0.8333, 0.4605], ["C", 0.0, 0.3333, 0.4605], ["Si", 0.1667, 0.6667, 0.4205], ["Si", 0.3333, 0.0, 0.4205], ["Si", 0.1667, 0.1667, 0.4205], ["Si", 0.3333, 0.5, 0.4205], ["Si", 0.5, 0.8333, 0.4205], ["Si", 0.5, 0.3333, 0.4205], ["Si", 0.6667, 0.6667, 0.4205], ["Si", 0.8333, 0.0, 0.4205], ["Si", 0.6667, 0.1667, 0.4205], ["Si", 0.8333, 0.5, 0.4205], ["Si", 0.0, 0.8333, 0.4205], ["Si", 0.0, 0.3333, 0.4205], ["C", 1.0, 0.5, 0.4073], ["C", 0.1667, 0.8333, 0.4073], ["C", 0.0, 0.0, 0.4073], ["C", 0.1667, 0.3333, 0.4073], ["C", 0.3333, 0.6667, 0.4073], ["C", 0.3333, 0.1667, 0.4073], ["C", 0.5, 0.5, 0.4073], ["C", 0.6667, 0.8333, 0.4073], ["C", 0.5, 1.0, 0.4073], ["C", 0.6667, 0.3333, 0.4073], ["C", 0.8333, 0.6667, 0.4073], ["C", 0.8333, 0.1667, 0.4073], ["Si", 1.0, 0.5, 0.3672], ["Si", 0.1667, 0.8333, 0.3672], ["Si", 0.0, 0.0, 0.3672], ["Si", 0.1667, 0.3333, 0.3672], ["Si", 0.3333, 0.6667, 0.3672], ["Si", 0.3333, 0.1667, 0.3672], ["Si", 0.5, 0.5, 0.3672], ["Si", 0.6667, 0.8333, 0.3672], ["Si", 0.5, 1.0, 0.3672], ["Si", 0.6667, 0.3333, 0.3672], ["Si", 0.8333, 0.6667, 0.3672], ["Si", 0.8333, 0.1667, 0.3672], ["C", 0.1667, 0.6667, 0.3539], ["C", 0.3333, 0.0, 0.3539], ["C", 0.1667, 0.1667, 0.3539], ["C", 0.3333, 0.5, 0.3539], ["C", 0.5, 0.8333, 0.3539], ["C", 0.5, 0.3333, 0.3539], ["C", 0.6667, 0.6667, 0.3539], ["C", 0.8333, 0.0, 0.3539], ["C", 0.6667, 0.1667, 0.3539], ["C", 0.8333, 0.5, 0.3539], ["C", 0.0, 0.8333, 0.3539], ["C", 0.0, 0.3333, 0.3539], ["H", 0.1667, 0.6667, 0.3312], ["H", 0.3333, 0.0, 0.3312], ["H", 0.1667, 0.1667, 0.3312], ["H", 0.3333, 0.5, 0.3312], ["H", 0.5, 0.8333, 0.3312], ["H", 0.5, 0.3333, 0.3312], ["H", 0.6667, 0.6667, 0.3312], ["H", 0.8333, 0.0, 0.3312], ["H", 0.6667, 0.1667, 0.3312], ["H", 0.8333, 0.5, 0.3312], ["H", 0.0, 0.8333, 0.3312], ["H", 0.0, 0.3333, 0.3312], ["Si", 0.0042, 0.5009, 0.0002], ["Si", 0.1653, 0.8324, 0.9997], ["Si", 0.9999, 0.9988, 0.9988], ["Si", 0.1673, 0.3325, 0.0008], ["Si", 0.3316, 0.6646, 0.0004], ["Si", 0.3358, 0.1687, 0.9989], ["Si", 0.5003, 0.5008, 0.0015], ["Si", 0.6683, 0.8326, 0.0011], ["Si", 0.4996, 0.9974, 0.999], ["Si", 0.6691, 0.332, 0.0015], ["Si", 0.8284, 0.6606, 0.0], ["Si", 0.831, 0.171, 0.9998], ["C", 0.1678, 0.6683, 0.0137], ["C", 0.3335, 0.0, 0.0119], ["C", 0.1671, 0.1648, 0.0125], ["C", 0.3326, 0.4993, 0.0138], ["C", 0.4996, 0.8318, 0.0127], ["C", 0.5017, 0.3331, 0.0133], ["C", 0.6672, 0.6666, 0.0144], ["C", 0.835, 0.0035, 0.0121], ["C", 0.6632, 0.1631, 0.0138], ["C", 0.8358, 0.4992, 0.0136], ["C", 0.9971, 0.8308, 0.0122], ["C", 0.0005, 0.3325, 0.0134], ["Si", 0.1667, 0.6669, 0.0534], ["Si", 0.3335, 0.0002, 0.0527], ["Si", 0.1666, 0.166, 0.0529], ["Si", 0.3331, 0.5001, 0.0536], ["Si", 0.4995, 0.833, 0.0531], ["Si", 0.5002, 0.3329, 0.0533], ["Si", 0.6669, 0.6666, 0.0537], ["Si", 0.8341, 0.0013, 0.0528], ["Si", 0.6656, 0.1655, 0.0535], ["Si", 0.8341, 0.5001, 0.0534], ["Si", 0.9991, 0.8326, 0.0528], ["Si", 0.9998, 0.333, 0.0533], ["C", 0.1667, 0.5, 0.0666], ["C", 0.3333, 0.8333, 0.0666], ["C", 0.1667, 1.0, 0.0666], ["C", 0.3333, 0.3333, 0.0666], ["C", 0.5, 0.6667, 0.0666], ["C", 0.5, 0.1667, 0.0666], ["C", 0.6667, 0.5, 0.0666], ["C", 0.8333, 0.8333, 0.0666], ["C", 0.6667, 1.0, 0.0666], ["C", 0.8333, 0.3333, 0.0666], ["C", 0.0, 0.6667, 0.0666], ["C", 0.0, 0.1667, 0.0666], ["Si", 0.1667, 0.5, 0.1067], ["Si", 0.3333, 0.8333, 0.1067], ["Si", 0.1667, 1.0, 0.1067], ["Si", 0.3333, 0.3333, 0.1067], ["Si", 0.5, 0.6667, 0.1067], ["Si", 0.5, 0.1667, 0.1067], ["Si", 0.6667, 0.5, 0.1067], ["Si", 0.8333, 0.8333, 0.1067], ["Si", 0.6667, 1.0, 0.1067], ["Si", 0.8333, 0.3333, 0.1067], ["Si", 0.0, 0.6667, 0.1067], ["Si", 0.0, 0.1667, 0.1067], ["C", 0.1667, 0.6667, 0.12], ["C", 0.3333, 0.0, 0.12], ["C", 0.1667, 0.1667, 0.12], ["C", 0.3333, 0.5, 0.12], ["C", 0.5, 0.8333, 0.12], ["C", 0.5, 0.3333, 0.12], ["C", 0.6667, 0.6667, 0.12], ["C", 0.8333, 0.0, 0.12], ["C", 0.6667, 0.1667, 0.12], ["C", 0.8333, 0.5, 0.12], ["C", 0.0, 0.8333, 0.12], ["C", 0.0, 0.3333, 0.12], ["Si", 0.1667, 0.6667, 0.16], ["Si", 0.3333, 0.0, 0.16], ["Si", 0.1667, 0.1667, 0.16], ["Si", 0.3333, 0.5, 0.16], ["Si", 0.5, 0.8333, 0.16], ["Si", 0.5, 0.3333, 0.16], ["Si", 0.6667, 0.6667, 0.16], ["Si", 0.8333, 0.0, 0.16], ["Si", 0.6667, 0.1667, 0.16], ["Si", 0.8333, 0.5, 0.16], ["Si", 0.0, 0.8333, 0.16], ["Si", 0.0, 0.3333, 0.16], ["C", 1.0, 0.5, 0.1733], ["C", 0.1667, 0.8333, 0.1733], ["C", 0.0, 0.0, 0.1733], ["C", 0.1667, 0.3333, 0.1733], ["C", 0.3333, 0.6667, 0.1733], ["C", 0.3333, 0.1667, 0.1733], ["C", 0.5, 0.5, 0.1733], ["C", 0.6667, 0.8333, 0.1733], ["C", 0.5, 1.0, 0.1733], ["C", 0.6667, 0.3333, 0.1733], ["C", 0.8333, 0.6667, 0.1733], ["C", 0.8333, 0.1667, 0.1733], ["Si", 1.0, 0.5, 0.2134], ["Si", 0.1667, 0.8333, 0.2134], ["Si", 0.0, 0.0, 0.2134], ["Si", 0.1667, 0.3333, 0.2134], ["Si", 0.3333, 0.6667, 0.2134], ["Si", 0.3333, 0.1667, 0.2134], ["Si", 0.5, 0.5, 0.2134], ["Si", 0.6667, 0.8333, 0.2134], ["Si", 0.5, 1.0, 0.2134], ["Si", 0.6667, 0.3333, 0.2134], ["Si", 0.8333, 0.6667, 0.2134], ["Si", 0.8333, 0.1667, 0.2134], ["C", 0.1667, 0.6667, 0.2267], ["C", 0.3333, 0.0, 0.2267], ["C", 0.1667, 0.1667, 0.2267], ["C", 0.3333, 0.5, 0.2267], ["C", 0.5, 0.8333, 0.2267], ["C", 0.5, 0.3333, 0.2267], ["C", 0.6667, 0.6667, 0.2267], ["C", 0.8333, 0.0, 0.2267], ["C", 0.6667, 0.1667, 0.2267], ["C", 0.8333, 0.5, 0.2267], ["C", 0.0, 0.8333, 0.2267], ["C", 0.0, 0.3333, 0.2267], ["H", 0.1667, 0.6667, 0.2494], ["H", 0.3333, 0.0, 0.2494], ["H", 0.1667, 0.1667, 0.2494], ["H", 0.3333, 0.5, 0.2494], ["H", 0.5, 0.8333, 0.2494], ["H", 0.5, 0.3333, 0.2494], ["H", 0.6667, 0.6667, 0.2494], ["H", 0.8333, 0.0, 0.2494], ["H", 0.6667, 0.1667, 0.2494], ["H", 0.8333, 0.5, 0.2494], ["H", 0.0, 0.8333, 0.2494], ["H", 0.0, 0.3333, 0.2494], ["O", 0.6974, 0.2225, 0.6532], ["B", 0.3595, 0.6078, 0.8794], ["Nb", 0.9862, 0.3446, 0.7262], ["O", 0.5941, 0.7379, 0.7361], ["O", 0.4888, 0.3402, 0.9271], ["O", 0.1646, 0.5139, 0.7362], ["O", 0.7167, 0.0143, 0.6575], ["B", 0.0585, 0.0541, 0.8483], ["O", 0.3002, 0.6446, 0.8573], ["O", 0.5688, 0.8746, 0.9286], ["O", 0.6649, 0.9282, 0.7669], ["O", 0.1142, 0.6911, 0.9234], ["O", 0.8188, 0.1978, 0.9654], ["O", 0.4659, 0.482, 0.6153], ["O", 0.6328, 0.6927, 0.9257], ["O", 0.8134, 0.7965, 0.67], ["B", 0.0447, 0.7824, 0.7747], ["B", 0.4266, 0.9235, 0.8885], ["O", 0.6985, 0.3167, 0.8779], ["B", 0.2662, 0.0024, 0.6287], ["O", 0.1079, 0.6886, 0.846], ["B", 0.7164, 0.03, 0.7876], ["B", 0.9687, 0.7092, 0.7266], ["O", 0.8176, 0.1563, 0.6169], ["O", 0.9587, 0.6818, 0.7554], ["O", 0.099, 0.3677, 0.9224], ["O", 0.4813, 0.9625, 0.6142], ["B", 0.3359, 0.4277, 0.6298], ["O", 0.6263, 0.7073, 0.7861], ["B", 0.2371, 0.8099, 0.7176], ["O", 0.9834, 0.9918, 0.6152], ["O", 0.807, 0.4807, 0.6501], ["O", 0.0366, 0.5349, 0.8047], ["O", 0.9188, 0.3895, 0.6979], ["B", 0.5495, 0.5521, 0.8572], ["B", 0.3995, 0.459, 0.6837], ["O", 0.0176, 0.1907, 0.715], ["O", 0.3184, 0.1331, 0.615], ["B", 0.2372, 0.7309, 0.8593], ["O", 0.1584, 0.404, 0.7961], ["O", 0.628, 0.2911, 0.7599], ["O", 0.3363, 0.4429, 0.6581], ["B", 0.5034, 0.9508, 0.9372], ["O", 0.1618, 0.0422, 0.8335], ["O", 0.0125, 0.1459, 0.8389], ["O", 0.0418, 0.7565, 0.8039], ["B", 0.4029, 0.8286, 0.6279], ["O", 0.1851, 0.8704, 0.6147], ["O", 0.9814, 0.5264, 0.6151], ["B", 0.4812, 0.2327, 0.7635], ["O", 0.687, 0.8367, 0.615], ["O", 0.166, 0.8305, 0.9653], ["O", 0.2353, 0.2431, 0.9272], ["O", 0.8493, 0.289, 0.7563], ["B", 0.6883, 0.0029, 0.8812], ["O", 0.6554, 0.3308, 0.6139], ["B", 0.296, 0.518, 0.7915], ["O", 0.504, 0.997, 0.9642], ["O", 0.8048, 0.6364, 0.9653], ["B", 0.8849, 0.562, 0.6273], ["O", 0.544, 0.9369, 0.8743], ["B", 0.7136, 0.2366, 0.7681], ["B", 0.7662, 0.2776, 0.9522], ["B", 0.2541, 0.6383, 0.7506], ["O", 0.6888, 0.3329, 0.9665], ["O", 0.7809, 0.3093, 0.9244], ["O", 0.0355, 0.8609, 0.9274], ["B", 0.5241, 0.6048, 0.7239], ["O", 0.6806, 0.8324, 0.9672], ["O", 0.4787, 0.5933, 0.6962], ["B", 0.6763, 0.4322, 0.8813], ["O", 0.5978, 0.4559, 0.8619], ["O", 0.1765, 0.3443, 0.9664], ["O", 0.3442, 0.1783, 0.9644], ["O", 0.7368, 0.5248, 0.9041], ["B", 0.8682, 0.811, 0.6971], ["O", 0.2934, 0.8505, 0.8763], ["B", 0.9856, 0.9487, 0.9371], ["Nb", 0.6491, 0.5324, 0.9383], ["B", 0.5475, 0.6248, 0.8082], ["O", 0.7631, 0.1418, 0.8906], ["O", 0.6673, 0.127, 0.7872], ["O", 0.8155, 0.0374, 0.8071], ["B", 0.1643, 0.3077, 0.938], ["O", 0.3368, 0.9045, 0.8146], ["O", 0.41, 0.1732, 0.7881], ["B", 0.8953, 0.9683, 0.8895], ["O", 0.0102, 0.9862, 0.8738], ["B", 0.0425, 0.41, 0.807], ["O", 0.3729, 0.8268, 0.6558], ["O", 0.4505, 0.5538, 0.8753], ["B", 0.4246, 0.3492, 0.7255], ["O", 0.2837, 0.7711, 0.7415], ["O", 0.7654, 0.9339, 0.8772], ["O", 0.8509, 0.6931, 0.7118], ["B", 0.6258, 0.7865, 0.7635], ["O", 0.852, 0.6583, 0.6148], ["O", 0.2038, 0.3574, 0.6158], ["B", 0.0622, 0.6555, 0.8188], ["O", 0.3516, 0.6979, 0.6142], ["O", 0.9406, 0.9431, 0.7102], ["O", 0.9066, 0.9811, 0.9187], ["B", 0.7186, 0.3446, 0.6399], ["B", 0.6267, 0.7995, 0.9406], ["O", 0.3176, 0.6177, 0.9066], ["O", 0.4027, 0.2317, 0.7403], ["B", 0.738, 0.1312, 0.6423], ["B", 0.9191, 0.1567, 0.8212], ["O", 0.5052, 0.5023, 0.9674], ["Nb", 0.8375, 0.9407, 0.644], ["O", 0.1439, 0.922, 0.7683], ["O", 0.3213, 0.6585, 0.9653], ["O", 0.4047, 0.516, 0.8058], ["B", 0.7458, 0.2557, 0.8975], ["O", 0.3253, 0.633, 0.7743], ["O", 0.0931, 0.7554, 0.7115], ["O", 0.3755, 0.3369, 0.6982], ["O", 0.4355, 0.9805, 0.9157], ["O", 0.3358, 0.9053, 0.6993], ["B", 0.3336, 0.9126, 0.6704], ["B", 0.9839, 0.0757, 0.6975], ["Nb", 0.1765, 0.5635, 0.9369], ["O", 0.6082, 0.6417, 0.8342], ["O", 0.0221, 0.5041, 0.9659], ["O", 0.2944, 0.0013, 0.6569], ["O", 0.9861, 0.0835, 0.6688], ["O", 0.929, 0.2898, 0.8179], ["B", 0.1042, 0.7952, 0.939], ["B", 0.3593, 0.2547, 0.9399], ["O", 0.0036, 0.0007, 0.9642], ["Nb", 0.2552, 0.9999, 0.8036], ["O", 0.493, 0.4823, 0.7389]]}, "definitions": "The barrier for holes is the channel's valence edge less the insulator's, and that for electrons is the insulator's conduction edge less the channel's. By our own rule, the glass's valence edge passes over one filled level for every 20 anions, which in oxides usually puts it 0.2 to 0.7 eV under the highest, and with nitrogen can put it further. Its conduction edge passes over up to as many empty levels that are spread over fewer than ten atoms.", "run_times": ["r²SCAN and HSE06 on the channel's crystal (8 atoms): 8 s on 16 vCPUs (Intel Xeon).", "melt, quench and vibrations of the glass with PET-MAD, 6 runs (130 atoms): 2,353 to 3,696 s each on 4 vCPUs (AMD EPYC).", "r²SCAN relaxation of the glass in the DFT code, 6 runs (130 atoms): 389 to 1,082 s each on 16 vCPUs (AMD EPYC, Intel Xeon).", "levels of the glass in the DFT code, once with HSE06 and twice with dielectric-dependent PBE0, 6 runs (130 atoms): 243 to 851 s each on 16 vCPUs (AMD EPYC, Intel Xeon).", "melt and quench of the insulator on the channel with PET-MAD, 10 runs (300 atoms): 945 to 2,465 s each on 16 vCPUs (AMD EPYC).", "r²SCAN relaxation of the stack in the DFT code, 10 runs (396 atoms): 237 to 550 s each on 16 vCPUs (AMD EPYC, Intel Xeon)."]}